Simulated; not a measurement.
{"formula": "K3Sm2ErTe6", "space_group": "C2/m", "property": "refractive index and optical absorption", "method": {"name": "r²SCAN+rVV10 by independent particles, moved to HSE06's gap, without excitons, local fields, phonons or spin–orbit coupling", "program": "our DFT code", "known_error": "We have no test with 4f electrons held in the core, and in our tests on 54 other crystals with direct gaps over 1.2 eV, it missed the refractive index measured below the gap by 3% on average."}, "notes": ["If p, d or f levels of Te form a band edge, spin–orbit coupling mixes them, which can brighten a weak or forbidden transition, though not one that parity forbids, and can shrink the spread between polarisations. The 4f electrons of Sm and Er are held in the core, so every transition from or to them is missing, and the real crystal can absorb light below these onsets.", "The onsets share the error of HSE06's gap. In our tests on six semiconductors with 4f electrons in the core, HSE06's gap was narrower than the measured one, mostly an edge of absorption, by 0.35 eV on average and by up to 0.6.", "Coordinates of k are in the reciprocal axes of the conventional cell.", "The remaining notes are on the crystal's structure and ground state.", "Sm and Er are calculated as trivalent, with their 4f electrons held in the core, so those moments and levels are left out. Their PAW files are pslibrary's, regenerated with an added f projector that was set by agreement with VASP.", "Sm's empty 4f level may really lie below the conduction band, and narrow the gap.", "The gap in r²SCAN+rVV10 is typically 20 to 30% too narrow, by our tests.", "With spin–orbit coupling a gap in r²SCAN+rVV10 is usually too narrow, so it needn't be nearer the real one than the gap without.", "The ground state's values with spin–orbit coupling are our DFT code's without it, plus the changes that VASP finds in r²SCAN, since our DFT code can't add it with our PAW files that hold 4f electrons in the core."], "caution": "Some of these results are doubtful; see the notes after them.", "values": {"refractive_index_at_long_wavelengths": 2.5, "electronic_permittivity": 6.26, "refractive_index_at_589_nm": 2.81, "refractive_index_at_589_nm_by_polarisation": {"perpendicular to the ab plane": 2.59, "along b": 2.92, "along a": 2.92}, "birefringence_at_long_wavelengths": 0.18, "birefringence_at_589_nm": 0.33, "abbe_number": null, "onset_of_direct_absorption_at_1_per_μm_eV": 2.79, "onset_above_band_gap_eV": 0.91, "onset_of_direct_absorption_at_10_per_μm_eV": 2.88, "direct_absorption_at_589_nm_per_μm": 0, "efficiency_of_an_ideal_solar_cell_0.5_μm_thick_by_direct_absorption_percent": 4.6}, "structure": {"cell": {"a": 7.784, "b": 13.483, "c": 8.509, "beta": 107.76}, "sites": [["K", "2a", 0, 0, 0], ["K", "4g", 0, 0.3311, 0], ["Sm", "4h", 0, 0.1663, 0.5], ["Er", "2d", 0, 0.5, 0.5], ["Te", "4i", 0.2448, 0, 0.7141], ["Te", "8j", 0.2344, 0.3366, 0.7133]], "relaxed_in": "r²SCAN+rVV10", "starting_structure": "a calculated one from the Alexandria database"}, "ground_state": {"method": "r²SCAN+rVV10", "program": "our DFT code", "energy_above_hull_meV_per_atom": 2, "magnetic_order_without_4f_moments": "none"}, "notes_on_the_results": {"notes": ["Every transition is moved up by 0.41 eV, which makes the least direct gap 2.53 eV, as in HSE06. The band gap in HSE06 is 1.88 eV, and without phonons nothing is absorbed between the two.", "The transition across r²SCAN+rVV10's least direct gap, at a point near k = (0, 0.84, 0), is forbidden or nearly so: its Kane energy 2|p|²/m is under 0.01 eV. The first transition at that point whose mean Kane energy is 1 eV or more lies 0.45 eV higher.", "Some polarisation reaches 1 per μm at 2.79 eV, and at 2.89 eV all of them do, a spread of 0.10 eV. The first polarisation lies along a and the last perpendicular to the ab plane, 88° apart.", "Up to 10 eV, the mean ε₂, smoothed by 0.1 eV, has peaks of 12 at 3.2 eV and 9.4 at 5.3 eV.", "The mean index rises by 0.3988 from 656 to 486 nm, for an Abbe number of 4.6, which doesn't count, since the crystal absorbs at or near those wavelengths.", "Sunlight (AM1.5G) offers 17.4 mA/cm² above the band gap of 1.88 eV, of which a film 500 nm thick on a mirror, with no reflection at its front, absorbs 3.3 by direct transitions. With only the radiative loss of a perfect absorber with that gap, a film's efficiency would be 4.6%. With so indirect a gap a real film also absorbs with a phonon's help, as silicon does, and could be far more efficient.", "Spin–orbit coupling, which is left out, narrows the least direct gap by an estimated 0.13 eV, and may move the onsets by as much.", "The remaining notes are on the crystal's structure and ground state.", "The ground state's band edges weren't searched for again with spin–orbit coupling, so its gap with that may be too wide."]}, "run_times": {"this_property": ["Our DFT code, HSE06 single point with band energies (12 atoms, 3×3×3 k-mesh, bands at 8 k-points): 5.3 min on 16 vCPUs (Intel Xeon).", "Our DFT code, r²SCAN+rVV10 single point with independent-particle optics (12 atoms, 45 k-points, 166 bands, k·p interpolation between the k-points): 99 s on 4 vCPUs (Intel Xeon).", "Our DFT code, r²SCAN+rVV10 single point with independent-particle optics (12 atoms, 45 k-points, 1 k-point for the optics, 40 empty bands): 87 s on 4 vCPUs (Intel Xeon).", "Together these used 97 vCPU-minutes."]}}